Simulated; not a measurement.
{"defect": "a vacancy of O", "passivant": "Cl", "place": "0.4 Å into the amorphous SiO₂ from interface 1, amorphous InGaZnO₄ under amorphous SiO₂", "stack": "amorphous SiO₂ on amorphous InGaZnO₄ (model 2)", "series": ["the passivants of one O vacancy (at O241, a vacancy of O) in a stack of amorphous SiO₂ on amorphous InGaZnO₄ (model 2), by the passivant", "Cl at the O vacancy of amorphous SiO₂ in a stack of amorphous SiO₂ on amorphous InGaZnO₄ (model 2), by its depth at interface 1, amorphous InGaZnO₄ under amorphous SiO₂"], "model": "The clean cell has 245 atoms and is 11.0 × 11.0 Å in the plane. It repeats 14 Å of amorphous InGaZnO₄ and 13 Å of amorphous SiO₂, with no vacuum. The periodic stack has 14 Å of amorphous InGaZnO₄ and 13 Å of amorphous SiO₂, with two abrupt interfaces and no hydrogen. Both glasses were melted and quenched together, with walls to keep their cations from mixing, on the learned potential NEP89, and then annealed on the learned potential PET-MAD, while a restraint kept the layers from polarising along the normal. This one was chosen from 8 that r²SCAN relaxed, by their energies, gaps, built-in fields and odd coordinations. r²SCAN aged it by keeping whichever of 280 local disturbances lowered it, and relaxed its atoms and its period at a fixed area. It is one model of many possible local structures.", "method": "Plane-wave PAW DFT in our DFT code, with waves that fade out about a cutoff of 510 eV and end at 561, the one k-point (¼, ¼, ¼) and 0.01 eV of Gaussian smearing. The meta-GGA r²SCAN and the screened hybrid HSE06 each relaxed all the atoms, at a fixed lattice. The learned potential PET-MAD, which knows no charge, relaxed 46 starts of the bare defect and 46 with the passivant, and proposed their forms. Rough neutral single points, and then the relaxed states' orbitals, suggested which charges could be stable with the Fermi level between about -1.5 and 4.2 eV on HSE06's scale below. No charge past ±4 was tried, nor past ±2 in a cell that differs from the clean one only by an O atom or an added H. r²SCAN relaxed the likeliest forms, and any that were built by rule, with the charge +2, +1, 0, −1 or −2 when bare and +1 or 0 with the passivant. In each charge that the bare defect or the passivated one held, it also relaxed any new form among the lowest two that another learned potential found from those forms and 32 or more distortions. For the bare and the passivated defect that search had two rounds, whose starts and forms are counted together, repeats included. The second had more and other distortions, and handed up to twice as many forms to r²SCAN. HSE06 relaxed the lowest of them, and further starts. Each charge's lowest state was then solved again with a free spin and a search for lower electronic states. A charge counts only if it stays at the defect, and its periodic images are removed by this study's own solution of Komsa and Pasquarello's model for layered dielectrics. The single points are only of the charges that HSE06 holds. So small a cell can't show a shallow level. A layer's band edges are calculated apart, in the same functional on a k-mesh, and lined up by the potential at its inner atoms. They are the bulk material's, and lack a thin layer's confinement, though a monolayer's are those of the lone sheet. A crystal's have r²SCAN's shift from spin–orbit coupling, which nothing else has, and a glass's lie in the tails of its bands. No energy has vibrations or temperature.", "known_errors": "Against 10 measured activation energies of H₂'s reaction with dangling bonds and of the H's loss, with zero-point terms, HSE06 was 0.35 eV off on average (16% of their size). That missed our marks, but beat predicting no change between like cases. The others' mean misses were: HISS 0.36 eV (17%), r²SCAN 0.39 eV (18%). At the Si and Ge of a channel, its barriers counted from H₂ in the gas were on average 0.33 eV too low (21%), and its energies to free an H atom 0.48 eV too high (18%). Some of the measured barriers count from H₂ dissolved in the oxide, which could move that first error by 0.1 eV (6%) either way. Those are all in Si, SiGe, SiC or SiO₂, and no other material's, passivant's or step's energy was checked. r²SCAN's anharmonic X–H stretches were on average 2.6% from 12 measured ones, some of them on free surfaces. That failed our check, as it did no better between like cases than predicting no change. Against 10 measured levels of dangling bonds at Si and SiC under SiO₂, HSE06 was 0.58 eV off on average (28% of the gap). That failed our check, as it did no better between like cases than predicting no change. On Si its +1/0 levels were on average 0.31 eV too low (28%), and its 0/−1 levels 0.13 eV too high (12%). On SiC those of a C adatom over a second-layer C, which may not be the measured centre, were 2.01 eV too high (62%). Against 46 measured levels of main-group defects in bulk crystals, placed in the middle of such stacks' channels, HSE06 gave a value for 43, and was 0.13 eV off on average (7% of the gap). That missed our marks, but beat predicting no change between like cases. Against 24 measured levels of transition metals placed likewise, HSE06 was 0.18 eV off on average (13% of the gap). That passed our check. Against 9 measured levels in insulators, which are less surely assigned, HSE06 gave a value for 7, and was 0.54 eV off on average (8% of the insulator's calculated gap), mostly too low. That missed our marks, but beat predicting no change between like cases. Against 36 measured valence offsets at insulators, HSE06 was 0.73 eV off on average (36% of their size), mostly too low. That missed our marks, but beat predicting no change between like cases. HSE06's isotropic hyperfine couplings were a median of 22% from 9 measured ones. That missed our marks, but beat predicting no change between like cases. This stack's HSE06 barrier for holes from amorphous InGaZnO₄ into amorphous SiO₂, as a mean over its interfaces, is 0.48 eV (30%) under one laboratory's measurement. A 4×4 k-mesh moved r²SCAN's formation energies of seven defects by up to 0.03 eV (about 1%) in a stack on Si that is 12 Å wide, and a Si vacancy's by 0.18 eV (about 5%) in one of 11 Å. The search for forms had one round unless the method says two, and it can miss a lower one, above all in a glass. After one round, a harder search put some charge over 0.1 eV lower in r²SCAN in 18 of 70 random defects, by 0.55 eV on average (19% of those formation energies) and up to 1.3. After two, a third round did so in 8 of 50 others, by 0.47 eV on average (23% of those formation energies) and up to 1.0. A state with fewer than two unpaired electrons had our DFT code's light search for lower electronic states, and its standard one lowered none of 180 such states. In 139 defects, VASP's r²SCAN levels on the same structures differed by 0.02 eV on average (0.8% of the first layer's HSE06 gap). In 73 cases drawn at random, a wider search from another seed found a passivated form over 0.1 eV lower in r²SCAN for 21, by up to 3.44 eV (74% of its binding energy). In 69 cases, VASP's r²SCAN binding energy on the same structures differed by 0.03 eV on average (0.5%).", "notes": ["Bare: In HSE06 these atoms have left their sites in the clean stack, by up to 2.8 Å: in charge +2, +1 and 0, In28. The energies and levels of such a charge include that rearrangement.", "Bare: In HSE06's charge +2 the stack has rebonded well beyond the defect, and an atom over 5 Å away has moved by over 1 Å. Its energy and levels include that rearrangement.", "Bare: The defect may have further levels in its own layer's wider gap, since a charge whose orbital lies in the bands of amorphous InGaZnO₄ can't be kept on it here.", "With the passivant: In HSE06 these atoms have left their sites in the clean stack, by up to 2.8 Å: in charge +1, In28. The energies and levels of such a charge include that rearrangement.", "With the passivant: In HSE06's charge +1 the stack has rebonded well beyond the defect, and an atom over 5 Å away has moved by over 1 Å. Its energy and levels include that rearrangement.", "With the passivant: Other charges were tried only in r²SCAN, which gave none that HSE06 took up. This cell can't show a shallow level.", "With the passivant: The defect may have further levels in its own layer's wider gap, since a charge whose orbital lies in the bands of amorphous InGaZnO₄ can't be kept on it here."], "conventions": "Edges, levels and orbitals count from each functional's own valence edge of amorphous InGaZnO₄, where that layer comes nearest to the bare defect. A built-in field makes that edge vary with depth, which moves any energy that changes the charge. A binding energy is what it takes to remove the passivant, and a reaction energy is negative where passivation gives energy off. An energy at an edge or at mid-gap has the Fermi level there in amorphous InGaZnO₄, and each defect in its lowest held charge. Atoms keep their numbers in the clean stack, added ones follow those, and z runs across the layers. Each near atom is at its periodic image nearest the defect, so a bond may cross the cell's edge. An IAO charge is an atom's charge in our DFT code's intrinsic atomic orbitals.", "band_edges_eV": {"HSE06": {"amorphous InGaZnO₄": {"valence": 0.0, "conduction": 2.62}, "amorphous SiO₂": {"valence": -1.45, "conduction": 6.02}}, "HISS": {"amorphous InGaZnO₄": {"valence": 0.0, "conduction": 3.55}, "amorphous SiO₂": {"valence": -1.61, "conduction": 6.93}}, "TASK": {"amorphous InGaZnO₄": {"valence": 0.0, "conduction": 2.47}, "amorphous SiO₂": {"valence": -1.68, "conduction": 6.82}}, "r²SCAN": {"amorphous InGaZnO₄": {"valence": 0.0, "conduction": 1.51}, "amorphous SiO₂": {"valence": -1.43, "conduction": 4.93}}}, "reaction_energy_at_mid-gap_eV": {"from HCl, giving off 1/2 H₂": {"HISS": -1.83}}, "effect on the gap of amorphous InGaZnO₄": {"bare, it has a deep level in the gap; with the passivant, it has the charge +1 across the gap, as a fixed charge or an ionised donor": ["HSE06", "HISS", "r²SCAN"]}, "lowest_held_charges_as_the_Fermi_level_rises_through_that_gap": {"bare": {"HSE06": ["+2", "0"], "HISS": ["+2", "0"], "TASK": ["+2", "0"], "r²SCAN": ["+2", "0"]}, "passivated": {"HSE06": ["+1"], "HISS": ["+1"], "r²SCAN": ["+1"]}}, "charge_transition_levels_eV": {"bare": {"+2/+1, which are never the lowest together in HSE06": {"HSE06": 1.72, "HISS": 2.26, "TASK": 1.0, "r²SCAN": 0.85}, "+2/0": {"HSE06": 1.55, "HISS": 2.11, "TASK": 0.81, "r²SCAN": 0.74}, "+1/0, which are never the lowest together in HSE06": {"HSE06": 1.39, "HISS": 1.96, "TASK": 0.63, "r²SCAN": 0.63}}, "passivated": "No deep level was found."}, "agreement_of_the_functionals": {"spread_of_the_binding_energy_at_mid-gap": "0.44 eV, or 11% of HSE06's binding energy", "all_give_the_reaction_with_the_elements_one_sign": true, "all_give_one_effect_on_the_gap": true}, "bare_at_mid-gap_in_HSE06": [{"charge": "+2", "net_spin_moment_mu_B": 0, "atoms": [{"atom": "Si144", "bonds_angstrom": {"O195": 1.543, "O243": 1.553, "O184": 1.556}, "bond_angles_degrees": [118.5, 119.8, 120.9], "iao_charge": 1.9, "iao_charge_in_the_clean_stack": 1.8}, {"atom": "In28", "bonds_angstrom": {"O120": 2.096, "O180": 2.138, "O134": 2.162, "O76": 2.192, "O204": 2.276, "O233": 2.279}, "iao_charge": 1.28, "iao_charge_in_the_clean_stack": 1.3}, {"atom": "In33", "bonds_angstrom": {"O106": 2.034, "O122": 2.064, "O78": 2.105, "O79": 2.126, "O186": 2.344}, "iao_charge": 1.28, "iao_charge_in_the_clean_stack": 1.25}, {"atom": "O113", "bonds_angstrom": {"Ga6": 1.819, "Ga17": 1.839, "Zn58": 1.991}, "bond_angles_degrees": [96.8, 126.1, 134.9], "iao_charge": -0.94, "iao_charge_in_the_clean_stack": -0.85}, {"atom": "O207", "bonds_angstrom": {"Si153": 1.602, "Si168": 1.634}, "bond_angles_degrees": [135.4], "iao_charge": -0.92, "iao_charge_in_the_clean_stack": -0.87}, {"atom": "In34", "bonds_angstrom": {"O98": 2.003, "O78": 2.111, "O222": 2.131, "O183": 2.194, "O82": 2.205}, "iao_charge": 1.27, "iao_charge_in_the_clean_stack": 1.29}, {"atom": "O192", "bonds_angstrom": {"Si158": 1.606, "In36": 2.147, "In23": 2.326}, "bond_angles_degrees": [95.6, 99.8, 105.7], "iao_charge": -0.88, "iao_charge_in_the_clean_stack": -0.91}, {"atom": "Zn56", "bonds_angstrom": {"O76": 1.949, "O131": 1.963, "O86": 1.982, "O77": 2.113}, "bond_angles_degrees": [85.0, 85.6, 93.6, 113.3, 129.1, 135.5], "iao_charge": 1.53, "iao_charge_in_the_clean_stack": 1.52}], "distances_across_the_defect_angstrom": {"Si144–In33": 4.05, "In28–In33": 5.41, "Si144–In28": 5.48}, "new_bonds_angstrom": {"In28–O76": 2.19, "In28–O134": 2.16, "In28–O204": 2.28, "In28–O233": 2.28, "In36–O192": 2.15, "In40–O80": 2.44, "Zn56–O77": 2.11, "Zn59–O89": 2.1, "Zn59–O131": 2.05}, "broken_bonds_angstrom": {"In28–O113": 3.43, "In28–O207": 3.69, "In34–O192": 3.38, "Zn56–O233": 3.35, "Zn59–O86": 3.15, "Zn59–O109": 2.78}, "largest_move_of_a_host_atom_angstrom": {"within 5 Å": 2.84, "beyond": 1.07}, "localised_orbitals": [{"eV": 4.19, "spin": "both", "filling": 0.0, "share_on_the_near_atoms": 0.69, "largest_shares": {"Si144": 0.32, "O243": 0.07, "O184": 0.07, "O195": 0.06}}], "included_correction_for_periodic_images_eV": 0.41}], "passivated_in_HSE06": [{"charge": "+1", "net_spin_moment_mu_B": 0, "atoms": [{"atom": "Cl246", "bonds_angstrom": {"Si144": 2.116, "In33": 2.553}, "bond_angles_degrees": [107.1], "iao_charge": -0.17}, {"atom": "In28", "bonds_angstrom": {"O120": 2.103, "O180": 2.11, "O134": 2.158, "O76": 2.208, "O204": 2.243, "O233": 2.297}, "iao_charge": 1.27, "iao_charge_in_the_clean_stack": 1.3}, {"atom": "O113", "bonds_angstrom": {"Ga6": 1.818, "Ga17": 1.838, "Zn58": 2.0}, "bond_angles_degrees": [98.1, 128.6, 132.9], "iao_charge": -0.93, "iao_charge_in_the_clean_stack": -0.85}, {"atom": "O207", "bonds_angstrom": {"Si153": 1.607, "Si168": 1.62}, "bond_angles_degrees": [142.1], "iao_charge": -0.92, "iao_charge_in_the_clean_stack": -0.87}, {"atom": "In34", "bonds_angstrom": {"O98": 1.993, "O78": 2.109, "O222": 2.129, "O183": 2.182, "O82": 2.22}, "iao_charge": 1.27, "iao_charge_in_the_clean_stack": 1.29}, {"atom": "O192", "bonds_angstrom": {"Si158": 1.61, "In36": 2.113, "In23": 2.351}, "bond_angles_degrees": [94.9, 100.0, 109.2], "iao_charge": -0.88, "iao_charge_in_the_clean_stack": -0.91}, {"atom": "Zn56", "bonds_angstrom": {"O76": 1.938, "O131": 1.973, "O86": 1.985, "O77": 2.109}, "bond_angles_degrees": [84.5, 86.1, 92.1, 114.0, 130.4, 135.6], "iao_charge": 1.52, "iao_charge_in_the_clean_stack": 1.52}, {"atom": "O233", "bonds_angstrom": {"Si157": 1.615, "In36": 2.179, "In28": 2.297}, "bond_angles_degrees": [85.1, 95.3, 153.5], "iao_charge": -0.92, "iao_charge_in_the_clean_stack": -0.98}], "new_bonds_angstrom": {"In28–O76": 2.21, "In28–O134": 2.16, "In28–O204": 2.24, "In28–O233": 2.3, "In33–Cl246": 2.55, "In36–O192": 2.11, "Zn56–O77": 2.11, "Zn59–O89": 2.12, "Zn59–O131": 2.05, "Si144–Cl246": 2.12}, "broken_bonds_angstrom": {"In28–O113": 3.5, "In28–O207": 3.62, "In34–O192": 3.4, "Zn56–O233": 3.36, "Zn59–O86": 3.09, "Zn59–O109": 2.79}, "largest_move_of_a_host_atom_angstrom": {"within 5 Å": 2.85, "beyond": 1.22}, "included_correction_for_periodic_images_eV": 0.07, "near_atoms_angstrom": {"Cl246": [0.0, 0.0, 0.0], "Si144": [0.03, 1.5, 1.49], "In33": [1.76, 0.63, -1.74], "O195": [-0.1, 0.64, 2.82], "O207": [-1.27, -1.61, 2.07], "O184": [-1.28, 2.37, 1.21], "O243": [1.37, 2.33, 1.27], "O106": [1.08, -1.02, -2.75], "O78": [0.32, 2.01, -2.53], "O186": [2.94, -1.32, -0.58], "O113": [-2.23, 0.06, -2.43], "Si153": [-0.32, -0.93, 3.17], "O180": [-3.24, 0.72, 0.76], "Zn44": [1.8, -2.44, -1.7], "O79": [3.15, 1.62, -0.49], "O185": [1.15, -1.56, 3.14], "Zn58": [-3.27, 1.28, -1.22], "Ga17": [-1.28, 1.35, -3.33], "Si168": [-1.98, -3.02, 1.68], "Ga6": [-2.31, -1.72, -2.75], "O183": [-2.21, 2.68, -2.01], "O120": [-3.27, -2.13, -1.28], "In34": [-0.39, 3.86, -1.81], "In28": [-4.3, -1.01, 0.18], "Si157": [3.97, -2.05, 0.42], "O134": [-3.5, -2.73, 1.2], "O98": [-0.09, 4.81, -0.08], "O204": [4.85, -0.97, 1.45], "O76": [-5.06, 0.37, -1.37], "In36": [-4.0, -3.94, -0.53], "O82": [1.17, 4.81, -3.08], "O131": [-3.9, -1.88, -3.96], "O233": [5.22, -2.68, -0.38], "Si158": [-4.29, 4.13, 0.26], "Zn56": [-5.13, -0.68, -3.0], "O192": [-3.18, 5.13, -0.34], "O86": [4.31, -1.33, -4.05], "In23": [-3.39, 4.37, -2.56], "O222": [-1.48, 4.91, -3.3], "O77": [-5.48, 1.15, -3.99]}}], "charges_tried_and_not_held_with_the_passivant": {"r²SCAN": {"0": "an electron lay in the stack's own empty states, wholly or in part"}}, "run_times": ["r²SCAN relaxation in our DFT code, 29 runs (244 to 245 atoms): 64 to 982 s each on 16 vCPUs (AMD EPYC, AMD EPYC 9R45, Intel Xeon, Intel Xeon 6975P-C).", "search of the defect's forms with the learned potential PET-MAD, 4 runs (244 to 245 atoms): 222 to 409 s each on 16 vCPUs (AMD EPYC, Intel Xeon).", "r²SCAN single point with a search for lower states in our DFT code, 5 runs (244 to 245 atoms): 119 to 534 s each on 16 vCPUs (AMD EPYC, Intel Xeon, Intel Xeon 6975P-C).", "r²SCAN rough single points on the proposed forms in our DFT code, 7 runs (244 to 245 atoms): 120 to 331 s each on 16 vCPUs (AMD EPYC, AMD EPYC 9755, Intel Xeon, Intel Xeon 6975P-C).", "relaxations with a learned potential, and not DFT, 8 runs (244 to 245 atoms): 6 to 13 s each on one shared H100.", "HSE06 relaxation in our DFT code, 2 runs (245 atoms): 499 to 841 s each on 16 vCPUs (AMD EPYC, Intel Xeon).", "HSE06 single point with a search for lower states in our DFT code, 4 runs (244 to 245 atoms): 36 to 60 s each on one H200.", "HSE06 relaxation in our DFT code, 3 runs (244 atoms): 25 to 33 s each on one H200.", "HISS single point with a search for lower states in our DFT code, 4 runs (244 to 245 atoms): 52 to 81 s each on one H200.", "TASK single point with a search for lower states in our DFT code, 4 runs (244 to 245 atoms): 170 to 334 s each on 16 vCPUs (AMD EPYC).", "HSE06 single point with a search for lower states in our DFT code (245 atoms): 1,573 s on 32 vCPUs (AMD EPYC 9755).", "HISS single point with a search for lower states in our DFT code (245 atoms): 639 s on 32 vCPUs (AMD EPYC)."]}